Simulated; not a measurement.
{"formula": "C4H14GaN", "space_group": "Pnma", "property": "Bader charges", "method": {"name": "r²SCAN+rVV10, with Bader's analysis of the density", "program": "our DFT code", "known_error": "In our tests on over 100 crystals, our DFT code's and VASP's mean charges of an element differed by 0.01 e in the median, and by about 0.3 e at most, in perchlorates, where our DFT code's match a calculation with all the electrons."}, "notes": ["Sites are numbered by element in the order of the structure's list, and are given only where an element's atoms differ by 0.05 e or more.", "A Bader charge is not an oxidation state: in a salt it's usually smaller, and in an alloy it also counts how the atoms share the space.", "Our own script averages the atoms' charges, and gives any maximum of the density on a bond between two like atoms of a non-metal or metalloid to those atoms.", "The remaining notes are on the crystal's structure and ground state.", "In a crystal of molecules, the gap in r²SCAN+rVV10 was typically 35 to 45% narrower than by G₀W₀ in our tests."], "structure": {"cell": {"a": 15.793, "b": 7.833, "c": 5.8}, "sites": [["N", "4c", 0.1956, 0.25, 0.1006], ["H", "4c", 0.2433, 0.25, 0.592], ["H", "4c", 0.4828, 0.25, 0.5031], ["H", "8d", 0.0196, 0.0868, 0.356], ["H", "8d", 0.0625, 0.1366, 0.8464], ["H", "8d", 0.1008, 0.5248, 0.21], ["H", "8d", 0.124, 0.0883, 0.4674], ["H", "8d", 0.163, 0.5807, 0.7942], ["H", "8d", 0.2057, 0.1464, -0.003], ["Ga", "4c", 0.2884, 0.25, 0.3517], ["C", "4c", 0.0498, 0.25, 0.9502], ["C", "4c", 0.1036, 0.25, 0.1685], ["C", "8d", 0.0865, 0.0901, 0.3095]], "relaxed_in": "r²SCAN+rVV10", "starting_structure": "a measured one from the Crystallography Open Database"}, "values": {"mean_charges_e": {"N": -1.15, "H": -0.02, "Ga": 1.19, "C": 0.06}, "charges_of_unlike_sites_e": {"H1": -0.43, "H2": 0.01, "H3": 0.02, "H4": 0.02, "H5": 0.01, "H6": 0.03, "H7": -0.43, "H8": 0.41, "C1": -0.03, "C2": 0.36, "C3": -0.03}, "mean_basin_volumes_Å3": {"N": 12.6, "H": 7.7, "Ga": 16.3, "C": 8.8}}, "ground_state": {"method": "r²SCAN+rVV10", "program": "our DFT code", "energy_above_hull_meV_per_atom": 133, "magnetic_order": "none"}, "notes_on_the_results": {"notes": ["The basins leave out 4% of the cell, where the density is under 0.001 electrons per bohr³.", "The remaining notes are on the crystal's structure and ground state.", "Its volume ends 8% smaller than in the measured structure from which it began. The calculation leaves out thermal and zero-point expansion."]}, "run_times": {"this_property": ["Our DFT code, r²SCAN+rVV10 single point with Bader charges (80 atoms, 60 k-points): 27 s on 16 vCPUs (Intel Xeon)."]}}